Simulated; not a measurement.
{"formula": "Sc5ZrCo6", "space_group": "Cmmm", "property": "magnetic ground state among collinear orders", "method": {"name": "r²SCAN", "program": "dft", "known_error": "On metals of V to Ni other than oxides and halides in our tests, it told rightly whether a magnet has a net moment or is an antiferromagnet in 82 of 96, made strong magnets' net moments 14% too large on average, and gave moments to 13 of 22 that have no magnetic order. Its competing phases and elements may have used any of our builds. Put on one zero, their energies agreed within 0.13 meV per atom in nine of ten, but about one magnetic run in fifty ended in another state."}, "notes": ["The moments are spins alone, and a site's is that within a sphere whose radius is about 0.4 of its atom's shortest bond.", "A label such as Sc1 counts that element's sites, in the structure's order.", "The polarisation is averaged over about 0.1 eV.", "Moments that are too large can reverse the polarisation's sign, as they do in iron.", "In our tests r²SCAN made most magnetic metals' net moments too large, a few by over half. A weak moment can be several times too large, and even a large one may not be real."], "caution": "Some of these results are doubtful; see the notes after them.", "values": {"magnetic_order": "ferromagnetic", "kind_of_order_is_decided_in_this_method": true, "net_moment_μB_per_formula_unit": 2.05, "magnetisation_T": 0.13, "site_moments_μB": {"Sc1": -0.35, "Sc2": -0.37, "Sc3": -0.35, "Zr": -0.37, "Co1": 1.17, "Co2": 1.16}, "spin_polarisation_at_fermi_level_percent": 30, "list_of_orders": [{"order": "parallel spins", "energy_meV_per_magnetic_atom": 0}, {"order": "spins opposed in all of the Co1–Co1 pairs at 3.10 Å, none of the Co1–Co2 pairs at 3.13 Å, all of the Co2–Co2 pairs at 3.16 Å, none at 3.18 Å and 2/3 of the Co1–Co2 pairs at 4.47 Å", "energy_meV_per_magnetic_atom": 19.0}, {"order": "spins opposed in none of the Co1–Co1 pairs at 3.10 Å, half of the Co1–Co2 pairs at 3.13 Å, none of the Co2–Co2 pairs at 3.16 Å, half at 3.18 Å and 2/3 of the Co1–Co2 pairs at 4.47 Å", "energy_meV_per_magnetic_atom": 21}]}, "structure": {"cell": {"a": 4.455, "b": 13.361, "c": 6.301}, "sites": [["Sc", "2a", 0, 0, 0], ["Sc", "4i", 0, 0.3332, 0], ["Sc", "4j", 0, 0.3314, 0.5], ["Zr", "2d", 0, 0, 0.5], ["Co", "4l", 0, 0.5, 0.2541], ["Co", "8n", 0, 0.1651, 0.2509]], "relaxed_in": "r²SCAN", "starting_structure": "a calculated one from the Alexandria database"}, "ground_state": {"method": "r²SCAN", "program": "dft", "energy_above_hull_meV_per_atom": 0}, "notes_on_the_results": {"notes": ["By their coarse meshes of k-points, the list's energies can be several meV off.", "The opposed moments on Sc and Zr are too small to count in the order's name, and over 0.5 μB they would make it ferrimagnetic.", "This is the lowest state found from 26 collinear starts. The list's distances and energies, per Co, are from rougher runs with fewer k-points, on the structure relaxed from parallel spins. With the two compared states relaxed and with the full k-points, the best other state lies 11.4 meV per Co higher. The list leaves out further states, from +28 up.", "The best other state, which lay at +19.0 meV per Co in the rougher runs, has relaxed into a structure that differs from the ground state's by a strain of up to 1.6%. A start with parallel spins that is relaxed from there reaches no clearly lower form."]}}